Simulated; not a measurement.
{"formula": "Tl2DyBiSe4", "space_group": "P2/m", "property": "refractive index and optical absorption", "method": {"name": "r²SCAN+rVV10 by independent particles, moved to HSE06's gap, without excitons, local fields, phonons or spin–orbit coupling", "program": "our DFT code", "known_error": "We have no test with 4f electrons held in the core, and in our tests on 54 other crystals with direct gaps over 1.2 eV, it missed the refractive index measured below the gap by 3% on average."}, "notes": ["The remaining notes are on the crystal's structure and ground state.", "Dy is calculated as trivalent, with its 4f electrons held in the core, so their moment and levels are left out. Its PAW file is pslibrary's, regenerated with an added f projector that was set by agreement with VASP.", "Without spin–orbit coupling, the gap in r²SCAN+rVV10 of a compound of Pb, Bi or Po can be far wider than the real one, as it is in PbTe and Bi₂Te₃."], "caution": "Some of these results are doubtful; see the notes after them.", "structure": {"cell": {"a": 7.283, "b": 4.18, "c": 7.993, "beta": 107.53}, "sites": [["Tl", "1a", 0, 0, 0], ["Tl", "1e", 0.5, 0.5, 0], ["Dy", "1f", 0, 0.5, 0.5], ["Bi", "1g", 0.5, 0, 0.5], ["Se", "2m", 0.2292, 0, 0.7084], ["Se", "2n", 0.2545, 0.5, 0.2864]], "relaxed_in": "r²SCAN+rVV10", "starting_structure": "a calculated one from the Alexandria database"}, "values": {"refractive_index_at_long_wavelengths": 3.3, "electronic_permittivity": 10.9, "refractive_index_at_589_nm": 4.11, "refractive_index_at_589_nm_by_polarisation": {"at 7° from a": 3.95, "along b": 4.17, "nearly perpendicular to the ab plane": 4.19}, "birefringence_at_long_wavelengths": 0.132, "birefringence_at_589_nm": 0.238, "abbe_number": null, "onset_of_direct_absorption_at_1_per_μm_eV": 1.74, "onset_above_band_gap_eV": 0.85, "onset_of_direct_absorption_at_10_per_μm_eV": 2.34, "direct_absorption_at_589_nm_per_μm": 6.6, "efficiency_of_an_ideal_solar_cell_0.5_μm_thick_by_direct_absorption_percent": 12.0}, "ground_state": {"method": "r²SCAN+rVV10", "program": "our DFT code", "energy_above_hull_meV_per_atom": 3, "magnetic_order_without_4f_moments": "none"}, "notes_on_the_results": {"notes": ["Every transition is moved up by 0.18 eV, which makes the least direct gap 1.57 eV, as in HSE06. The band gap in HSE06 is 0.89 eV, and without phonons nothing is absorbed between the two.", "The transition across r²SCAN+rVV10's least direct gap, at Γ, is allowed: its Kane energy 2|p|²/m is 1.43 eV, as a mean over polarisations.", "Some polarisation reaches 1 per μm at 1.62 eV, and at 1.84 eV all of them do, a spread of 0.22 eV. The first polarisation lies at 43° from a and the last at 34° from a, 77° apart.", "Up to 9 eV, the mean ε₂, smoothed by 0.1 eV, has a peak of 22 at 3.0 eV.", "Light of 589 nm lies above the direct gap, so the index there is the real part of a complex one, which we haven't tested and which can change fast with the wavelength. The mean index rises by 0.6749 from 656 to 486 nm, for an Abbe number of 4.6, which doesn't count, since the crystal absorbs at or near those wavelengths.", "Sunlight (AM1.5G) offers 52.1 mA/cm² above the band gap of 0.89 eV, of which a film 500 nm thick on a mirror, with no reflection at its front, absorbs 22.5 by direct transitions. With only the radiative loss of a perfect absorber with that gap, a film's efficiency would be 12.0%. With so indirect a gap a real film also absorbs with a phonon's help, as silicon does, and could be far more efficient.", "With Tl and Bi, spin–orbit coupling could lower the edge by anything from almost nothing to about 1.2 eV, and no value from this spectrum is corrected for that. If p, d or f levels of Tl and Bi form a band edge, spin–orbit coupling mixes them, which can shrink the spread between polarisations. The 4f electrons of Dy are held in the core, so every transition from or to them is missing, and the real crystal can absorb light below these onsets.", "Spin–orbit coupling, which is left out, may take much of so narrow a gap or invert it, which would make this spectrum's edge false.", "The onsets share the error of HSE06's gap. We have no test on a narrow gap among heavy atoms with 4f electrons in the core, and in our tests on 56 compounds of Tl, Pb or Bi, HSE06 without spin–orbit coupling missed the measured gap by 0.5 eV on average, and was usually too wide.", "The remaining notes are on the crystal's structure and ground state.", "A further run in VASP shows that spin–orbit coupling may open, close or invert a gap in the ground state."]}, "run_times": {"this_property": ["Our DFT code, HSE06 single point with band energies (8 atoms, 72 k-points, bands at 3 k-points): 96 s on 16 vCPUs (AMD EPYC).", "Our DFT code, r²SCAN+rVV10 single point with independent-particle optics (8 atoms, 72 k-points, 36-point k-mesh for the optics, 105 bands, k·p interpolation between the k-points): 26 s on 4 vCPUs (AMD EPYC).", "Our DFT code, r²SCAN+rVV10 single point with independent-particle optics (8 atoms, 72 k-points, 1 k-point for the optics, 19 empty bands): 14 s on 4 vCPUs (AMD EPYC).", "Together these used 28 vCPU-minutes."]}}